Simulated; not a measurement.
{"series": "A molecule breaks one of a surface atom's bonds (the proton's relay: none; the surface: Si(111), with one H on each top Si atom; the site: 1; the bond: to *Si (a back bond); the atom's end groups: Cl₂; the atom's bonds to the solid: 2; the earlier steps: 1 × HCl)", "what_changes": "the etchant", "about": "These values are gathered from the members' own records, and the series may have further members that aren't given here. A pair of members is compared in the methods that have both. The methods disagree on it if two put it in opposite orders, each by more than any stated margin, and it's otherwise too close to tell if one is within that margin. Signs are counted likewise. A percentage is null where the mean size is within the margin. Agreement between methods doesn't show that they're right.", "quantities": [{"quantity": "the adsorption energy, in eV", "methods_and_checks": [{"for": ["Cl₂"], "about": "Plane-wave PAW DFT on slabs in the DFT code, with no zero-point terms. A learned potential proposed the structures, r²SCAN+rVV10 converged them, and any other method is a single point on those. Where 17 saddles from the same search were set against experiments, mostly for small molecules on silicon and metals, r²SCAN+rVV10's energy from the gas was off by 0.38 eV on average (70% of their mean size), and too low in 16. Against seven measured activation energies of eliminations from silanes, halodisilanes and germanes in the gas, r²SCAN+rVV10 with zero-point terms was off by 0.18 eV on average (8%), and missed our mark on the changes between like reactions (0.28 eV off, or about 100% of their mean size). On those molecules ωB97M-V (7%) and CCSD(T) (5%) met our marks. The highest step of one atom's removal didn't predict the measured activation energies of eight whole etches of Si and SiO₂, and missed our mark. Three of those, all by halogens or their atoms, had a stage for which no path to a stable product was found, and the other five were off by 0.8 eV on average (about 80%). RPBE has no dispersion term, so can put a state that dispersion binds, as it does a large adsorbed molecule, far too high. The methods' agreement is therefore also counted without it."}, {"for": ["HCl"], "about": "Plane-wave PAW DFT on slabs in the DFT code, with no zero-point terms. A learned potential proposed the structures, r²SCAN+rVV10 converged them, and any other method is a single point on those. Where 17 saddles from the same search were set against experiments, mostly for small molecules on silicon and metals, r²SCAN+rVV10's energy from the gas was off by 0.38 eV on average (70% of their mean size), and too low in 16. Against seven measured activation energies of eliminations from silanes, halodisilanes and germanes in the gas, r²SCAN+rVV10 with zero-point terms was off by 0.18 eV on average (8%), and missed our mark on the changes between like reactions (0.28 eV off, or about 100% of their mean size). On those molecules ωB97M-V (7%) and CCSD(T) (5%) met our marks. The highest step of one atom's removal didn't predict the measured activation energies of eight whole etches of Si and SiO₂, and missed our mark. Three of those, all by halogens or their atoms, had a stage for which no path to a stable product was found, and the other five were off by 0.8 eV on average (about 80%). RPBE has no dispersion term, so can put a state that dispersion binds, as it does a large adsorbed molecule, far too high. The methods' agreement is therefore also counted without it. A value “on a cluster” is a hybrid's on the slab, corrected to the named method on a cluster that is cut from it, and so isn't independent of that hybrid's."}], "members": [{"member": "Cl₂", "note": "Its own record lists a doubt. A search for the etchant's first reaction there has a record of its own. In its product one of the etchant's halogens bridges two atoms.", "r²SCAN+rVV10": -0.24, "HSE06-D3(BJ)": -0.27, "rev-vdW-DF2": -0.26, "RPBE": 0.17, "ωB97M-V": -0.2}, {"member": "HCl", "r²SCAN+rVV10": -0.21, "CCSD(T) on a cluster": -0.19, "HSE06-D3(BJ)": -0.25, "rev-vdW-DF2": -0.21, "RPBE": 0.02, "ωB97M-V": -0.2}], "agreement": {"margin": 0.03, "all methods but RPBE and CCSD(T) on a cluster": {"on_each_member's_sign": {"agree": 2, "disagree": 0}, "on_each_pair's_order": {"agree": 0, "disagree": 0, "too_close_to_tell": 1}}, "all methods": {"on_each_member's_sign": {"agree": 0, "disagree": 1, "too_close_to_tell": 1}, "on_each_pair's_order": {"agree": 0, "disagree": 1}}, "HSE06-D3(BJ) against r²SCAN+rVV10": {"on_each_member's_sign": {"agree": 2, "disagree": 0}, "on_each_pair's_order": {"agree": 0, "disagree": 0, "too_close_to_tell": 1}, "mean_difference": -0.035, "mean_absolute_difference_as_percent_of_the_mean_size": 15.6, "mean_absolute_difference_in_changes_between_members_as_percent_of_their_mean_size": null}, "rev-vdW-DF2 against r²SCAN+rVV10": {"on_each_member's_sign": {"agree": 2, "disagree": 0}, "on_each_pair's_order": {"agree": 0, "disagree": 0, "too_close_to_tell": 1}, "mean_difference": -0.01, "mean_absolute_difference_as_percent_of_the_mean_size": 4.4, "mean_absolute_difference_in_changes_between_members_as_percent_of_their_mean_size": null}, "ωB97M-V against r²SCAN+rVV10": {"on_each_member's_sign": {"agree": 2, "disagree": 0}, "on_each_pair's_order": {"agree": 0, "disagree": 0, "too_close_to_tell": 1}, "mean_difference": 0.025, "mean_absolute_difference_as_percent_of_the_mean_size": 11.1, "mean_absolute_difference_in_changes_between_members_as_percent_of_their_mean_size": null}, "RPBE against r²SCAN+rVV10": {"on_each_member's_sign": {"agree": 0, "disagree": 1, "too_close_to_tell": 1}, "on_each_pair's_order": {"agree": 0, "disagree": 0, "too_close_to_tell": 1}, "mean_difference": 0.32, "mean_absolute_difference_as_percent_of_the_mean_size": 142.2, "mean_absolute_difference_in_changes_between_members_as_percent_of_their_mean_size": null}}}, {"quantity": "the reaction energy, in eV", "methods_and_checks": [{"for": ["Cl₂"], "about": "Plane-wave PAW DFT on slabs in the DFT code, with no zero-point terms. A learned potential proposed the structures, r²SCAN+rVV10 converged them, and any other method is a single point on those. Where 17 saddles from the same search were set against experiments, mostly for small molecules on silicon and metals, r²SCAN+rVV10's energy from the gas was off by 0.38 eV on average (70% of their mean size), and too low in 16. Against seven measured activation energies of eliminations from silanes, halodisilanes and germanes in the gas, r²SCAN+rVV10 with zero-point terms was off by 0.18 eV on average (8%), and missed our mark on the changes between like reactions (0.28 eV off, or about 100% of their mean size). On those molecules ωB97M-V (7%) and CCSD(T) (5%) met our marks. The highest step of one atom's removal didn't predict the measured activation energies of eight whole etches of Si and SiO₂, and missed our mark. Three of those, all by halogens or their atoms, had a stage for which no path to a stable product was found, and the other five were off by 0.8 eV on average (about 80%). RPBE has no dispersion term, so can put a state that dispersion binds, as it does a large adsorbed molecule, far too high. The methods' agreement is therefore also counted without it."}, {"for": ["HCl"], "about": "Plane-wave PAW DFT on slabs in the DFT code, with no zero-point terms. A learned potential proposed the structures, r²SCAN+rVV10 converged them, and any other method is a single point on those. Where 17 saddles from the same search were set against experiments, mostly for small molecules on silicon and metals, r²SCAN+rVV10's energy from the gas was off by 0.38 eV on average (70% of their mean size), and too low in 16. Against seven measured activation energies of eliminations from silanes, halodisilanes and germanes in the gas, r²SCAN+rVV10 with zero-point terms was off by 0.18 eV on average (8%), and missed our mark on the changes between like reactions (0.28 eV off, or about 100% of their mean size). On those molecules ωB97M-V (7%) and CCSD(T) (5%) met our marks. The highest step of one atom's removal didn't predict the measured activation energies of eight whole etches of Si and SiO₂, and missed our mark. Three of those, all by halogens or their atoms, had a stage for which no path to a stable product was found, and the other five were off by 0.8 eV on average (about 80%). RPBE has no dispersion term, so can put a state that dispersion binds, as it does a large adsorbed molecule, far too high. The methods' agreement is therefore also counted without it. A value “on a cluster” is a hybrid's on the slab, corrected to the named method on a cluster that is cut from it, and so isn't independent of that hybrid's."}], "members": [{"member": "Cl₂", "note": "Its own record lists a doubt. A search for the etchant's first reaction there has a record of its own. It's to the lowest product found.", "r²SCAN+rVV10": -2.08, "HSE06-D3(BJ)": -1.94, "rev-vdW-DF2": -1.87, "RPBE": -1.18, "ωB97M-V": -2.15}, {"member": "HCl", "r²SCAN+rVV10": -0.46, "CCSD(T) on a cluster": -0.43, "HSE06-D3(BJ)": -0.36, "rev-vdW-DF2": -0.38, "RPBE": -0.02, "ωB97M-V": -0.55}], "agreement": {"margin": 0.03, "all methods but RPBE and CCSD(T) on a cluster": {"on_each_member's_sign": {"agree": 2, "disagree": 0}, "on_each_pair's_order": {"agree": 1, "disagree": 0}}, "all methods": {"on_each_member's_sign": {"agree": 1, "disagree": 0, "too_close_to_tell": 1}, "on_each_pair's_order": {"agree": 1, "disagree": 0}}, "HSE06-D3(BJ) against r²SCAN+rVV10": {"on_each_member's_sign": {"agree": 2, "disagree": 0}, "on_each_pair's_order": {"agree": 1, "disagree": 0}, "mean_difference": 0.12, "mean_absolute_difference_as_percent_of_the_mean_size": 9.4, "mean_absolute_difference_in_changes_between_members_as_percent_of_their_mean_size": 2.5}, "rev-vdW-DF2 against r²SCAN+rVV10": {"on_each_member's_sign": {"agree": 2, "disagree": 0}, "on_each_pair's_order": {"agree": 1, "disagree": 0}, "mean_difference": 0.145, "mean_absolute_difference_as_percent_of_the_mean_size": 11.4, "mean_absolute_difference_in_changes_between_members_as_percent_of_their_mean_size": 8.0}, "ωB97M-V against r²SCAN+rVV10": {"on_each_member's_sign": {"agree": 2, "disagree": 0}, "on_each_pair's_order": {"agree": 1, "disagree": 0}, "mean_difference": -0.08, "mean_absolute_difference_as_percent_of_the_mean_size": 6.3, "mean_absolute_difference_in_changes_between_members_as_percent_of_their_mean_size": 1.2}, "RPBE against r²SCAN+rVV10": {"on_each_member's_sign": {"agree": 1, "disagree": 0, "too_close_to_tell": 1}, "on_each_pair's_order": {"agree": 1, "disagree": 0}, "mean_difference": 0.67, "mean_absolute_difference_as_percent_of_the_mean_size": 52.8, "mean_absolute_difference_in_changes_between_members_as_percent_of_their_mean_size": 28.4}}}]}